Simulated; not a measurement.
{"material": "amorphous Fe₇₆B₁₄Nb₁₀", "nominal_atomic_percent": {"B": 14.0, "Fe": 76.0, "Nb": 10.0}, "how_its_cells_were_made": "The learned potential PET-OMat-S 1.0 cooled 4 melts of about 100 atoms (starting temperature 2800 to 3400 K) at 76 to 94 K/ps, with its pressure corrected to DFT's, to 45% of their starting temperature, and then to 300 K in a few ps. VASP, in r²SCAN at one k-point, with collinear spin from a ferromagnetic start, then relaxed each glass's atoms and volume at 0 K. So fast a quench leaves more disorder than a real glass has, and the composition may really crystallise or unmix.", "cell": "Number 1 of 4. One cell's values scatter about the glass's.", "atoms_in_the_cell": {"B": 14, "Fe": 76, "Nb": 10}, "structure": {"method": "A learned potential's quench, relaxed in r²SCAN by VASP.", "cubic_cell_side_angstrom": 10.505, "positions_angstrom": {"B": [[10.4, 1.94, 9.45], [0.56, 7.55, 2.03], [0.21, 2.88, 5.61], [3.22, 7.59, 4.04], [7.19, 9.62, 4.02], [6.35, 4.66, 0.38], [5.16, 2.44, 3.53], [1.38, 5.81, 9.13], [9.31, 1.34, 8.18], [1.45, 2.18, 2.49], [3.76, 0.17, 8.28], [4.01, 8.89, 8.16], [8.12, 5.33, 7.57], [2.9, 9.18, 0.91]], "Fe": [[5.12, 3.92, 5.04], [6.61, 0.43, 5.82], [0.7, 4.52, 7.17], [2.55, 5.21, 0.34], [10.06, 8.64, 3.51], [3.27, 1.03, 3.06], [0.39, 9.27, 0.8], [8.37, 10.01, 7.81], [6.51, 4.54, 8.74], [6.75, 5.96, 6.12], [0.35, 10.41, 8.74], [2.49, 9.96, 4.85], [7.88, 6.13, 9.92], [9.91, 2.72, 3.64], [0.76, 4.18, 1.97], [6.44, 8.39, 5.9], [8.89, 3.49, 8.53], [5.94, 10.04, 8.38], [0.14, 6.19, 0.45], [2.66, 3.41, 6.17], [6.49, 0.21, 0.33], [2.16, 7.45, 0.52], [3.19, 7.07, 8.75], [5.61, 7.49, 8.1], [0.89, 7.87, 9.1], [6.97, 8.37, 10.2], [2.47, 9.67, 9.52], [9.25, 8.47, 9.71], [7.18, 1.69, 8.33], [1.58, 6.63, 7.05], [6.92, 3.56, 6.65], [7.08, 2.47, 4.49], [8.07, 1.99, 1.94], [2.91, 5.71, 5.13], [6.24, 0.73, 2.99], [10.08, 6.03, 3.07], [9.87, 5.99, 8.51], [6.32, 8.65, 2.04], [6.72, 2.61, 10.48], [2.56, 2.9, 0.76], [4.13, 7.55, 1.88], [0.54, 0.36, 3.05], [4.62, 8.69, 10.21], [8.69, 0.65, 4.05], [8.59, 9.18, 5.52], [0.49, 2.28, 7.52], [9.11, 4.11, 5.97], [4.44, 10.05, 6.48], [7.94, 7.57, 7.79], [6.69, 6.3, 1.63], [2.41, 1.01, 6.86], [2.14, 6.21, 2.78], [8.73, 1.79, 6.26], [4.43, 10.19, 1.57], [2.1, 8.91, 2.75], [2.11, 0.6, 1.01], [10.2, 8.45, 7.21], [2.07, 9.06, 7.19], [4.51, 5.06, 1.59], [4.8, 2.14, 1.51], [0.52, 3.91, 9.84], [3.86, 7.72, 6.15], [4.28, 1.55, 5.13], [0.82, 4.7, 4.61], [2.28, 1.78, 9.14], [5.06, 6.25, 10.12], [1.26, 7.71, 4.94], [8.85, 7.37, 1.48], [4.56, 3.68, 9.89], [1.68, 1.96, 4.6], [7.67, 7.53, 3.78], [4.42, 1.07, 9.99], [6.27, 3.74, 2.35], [8.74, 0.74, 10.09], [2.64, 4.21, 8.6], [10.46, 1.83, 1.01]], "Nb": [[8.76, 4.26, 0.91], [5.22, 6.32, 3.98], [7.95, 4.82, 3.79], [8.52, 9.91, 1.85], [4.83, 9.31, 4.03], [0.19, 0.14, 5.81], [4.74, 2.23, 7.57], [3.17, 3.74, 3.33], [4.49, 5.26, 7.22], [9.38, 6.6, 5.7]]}}, "density": {"method": "The volume that VASP's r²SCAN gave after the learned potential's quench.", "known_error": "Against 31 measured amorphous metals it was 3% high on average, and its root-mean-square error in a change was 9%.", "g_per_cm3": 7.63}}